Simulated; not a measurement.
{"formula": "Co6NiRh", "space_group": "P-6m2", "property": "orbital make-up of the electronic states", "method": {"name": "r²SCAN, with Löwdin's projections of the states", "program": "our DFT code", "known_error": "In our tests on 61 crystals, our DFT code and VASP agreed within 0.05 eV on a centre and 1 point on a share nine times in ten, but another choice of orbitals often changes a share by 10 to 60% of itself, and typically moves a centre by 0.1 eV, or by 0.3 for an early metal's d and 0.7 for a metal's p."}, "notes": ["Our DFT code projects the states on free atoms' orbitals, made orthogonal by Löwdin's method, and our own script averages over energy, so counts and shares are approximate.", "A shell's centre is the mean energy of the middle 80% of its filled states, over all its element's atoms, and its marks are the means around their 10% and 90% points. Its count includes its share of the bonds, so a formally empty shell has one too.", "Energies are from the Fermi level, and states are counted down to −12 eV. A shell may have gaps between its marks, so its centre is a mean and needn't be a level. Weight in a distant band can pull a mark far out, and the centre too.", "Densities of states are of both spins, and are converged to about 5%, except beside narrow peaks and in dips. Those at the Fermi level are averaged over about 0.1 eV, so beside a steep edge they take in its tail.", "The rest of the states lies in shells that aren't named, such as most elements' outer s, or in no orbital, as between the atoms. Most metals' empty p shells aren't projected on, so their neighbours' counts and shares take in part of that weight.", "The remaining notes are on the crystal's structure and ground state.", "r²SCAN puts the magnetic metals Cr, Fe and Co too low in energy beside many of their compounds, so one that has been made can seem unstable, most of all where that element is among its competing phases.", "r²SCAN can give a metal moments that are too large, or that the real one lacks, and can choose the wrong order."], "caution": "The crystal's structure or ground state is in some doubt; see the notes after the results.", "values": {"filled_shells": {"Co 3d": {"electrons_per_atom": 7.7, "centre_eV": -2.72, "lower_mark_eV": -4.9, "upper_mark_eV": -0.8}, "Ni 3d": {"electrons_per_atom": 8.8, "centre_eV": -2.21, "lower_mark_eV": -4.2, "upper_mark_eV": -0.8}, "Rh 4d": {"electrons_per_atom": 8.4, "centre_eV": -3.18, "lower_mark_eV": -5.5, "upper_mark_eV": -0.9}}, "states_at_the_fermi_level_per_eV_per_atom": 0.83, "mean_states_per_eV_per_atom_in_ranges_from_the_fermi_level": {"−1.5 to 0 eV": 1.48, "−0.3 to 0 eV": 0.82, "0 to 0.3 eV": 0.61, "0 to 1.5 eV": 1.06}, "shares_at_the_fermi_level_percent": {"Co 3d": 68, "Ni 3d": 10, "Rh 4d": 10, "the rest": 11}, "states_at_the_fermi_level_per_eV_per_atom_of_its_element": {"Co 3d": 0.76, "Ni 3d": 0.7, "Rh 4d": 0.64}}, "structure": {"cell": {"a": 5.049, "c": 4.042}, "sites": [["Co", "3j", 0.5067, 0.4933, 0], ["Co", "3k", 0.8321, 0.1679, 0.5], ["Ni", "1a", 0, 0, 0], ["Rh", "1d", "1/3", "2/3", 0.5]], "relaxed_in": "r²SCAN", "starting_structure": "a calculated one from the Alexandria database"}, "ground_state": {"method": "r²SCAN", "program": "our DFT code", "energy_above_hull_meV_per_atom": 31, "magnetic_order": "ferromagnetic"}, "notes_on_the_results": {"notes": ["Within 1.5 eV of the Fermi level the density of states, per eV and atom and averaged over about 0.1 eV, is highest (2.54) at the lower end of that range. Within 1.5 eV of the Fermi level it is lowest (0.48) at +0.20 eV.", "The remaining notes are on the crystal's structure and ground state.", "The ground state leaves out spin–orbit coupling, which is strong on Rh, and can change or remove the moments, and with them the order and any gap."]}, "run_times": {"this_property": ["Our DFT code, r²SCAN single point with density of states (8 atoms, 576 k-points, 3,600-point k-mesh for the density of states, spin-polarised): 57 s on 16 vCPUs (Intel Xeon)."]}}